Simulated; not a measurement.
{"formula": "La4AgZn", "space_group": "P4/mmm", "property": "magnetic moments under pressure", "method": {"name": "r²SCAN, from cells of slightly less and more volume with the shape and atoms relaxed, at 0 K", "program": "dft", "known_error": "In our tests of r²SCAN on three strongly magnetic metals, the net moment's fall with pressure was within 12% of the measured one in two of them, but three times too small in YFe₂, and in 29 crystals whose d ln m/d ln V was 1 or more, another meta-GGA found no magnetic order in half, and typically differed by a factor of two in the rest."}, "notes": ["The remaining notes are on the crystal's structure and ground state.", "r²SCAN can give a metal moments that are too large, or that the real one lacks, and can choose the wrong order."], "values": {"log_moment_slope_with_log_volume": 0.94, "hydrostatic_bulk_modulus_GPa": 36.0}, "structure": {"cell": {"a": 3.831, "c": 12.644}, "sites": [["La", "2g", 0, 0, 0.3614], ["La", "2h", 0.5, 0.5, 0.148], ["Ag", "1a", 0, 0, 0], ["Zn", "1d", 0.5, 0.5, 0.5]], "relaxed_in": "r²SCAN", "starting_structure": "a calculated one from the Alexandria database"}, "ground_state": {"method": "r²SCAN", "program": "dft", "energy_above_hull_meV_per_atom": 2, "magnetic_order": "ferromagnetic", "kind_of_order_is_decided_in_this_method": false}, "notes_on_the_results": {"notes": ["With 2% less and more volume (steps of 0.02 in ln V), and the shape and atoms relaxed, in the same magnetic order, the pressure changes by +0.73 and −0.71 GPa, which is a bulk modulus of 36.0 GPa. Each 1% of volume changes a by 0.29% and c by 0.42%.", "The integral of the spin density's size, which is 0.48 μB per atom, changes by −2.23% when squeezed and by +1.52% when stretched, so d ln m/d ln V is 0.94. The net moment changes by −0.066 and +0.041 μB per formula unit."]}, "run_times": {"this_property": ["r²SCAN relaxation in a fixed cell, 5 runs (6 atoms, 486 k-points, spin-polarised): from 16 s to 31 s (both of those: 3 steps) on 16 vCPUs, summing to 2.1 min."]}}